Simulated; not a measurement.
{"formula": "CaMg2Ga", "space_group": "Cmcm", "property": "relaxed structure and formation energy", "method": {"name": "r²SCAN", "program": "dft", "known_error": "On alloys and other crystals with few anions or none in our tests, it missed measured formation enthalpies by 0.05 eV per atom and volumes by 1.5% on average. Its competing phases and elements may have used any of our builds. Put on one zero, their energies agreed within 0.13 meV per atom in nine of ten, but about one magnetic run in fifty ended in another state."}, "notes": ["A learned potential took the relaxation's first steps, and DFT finished it. No distortion of lower symmetry was looked for, except any that an order of spins or orbitals brings, so the crystal may be unstable against one.", "The hull is built from a list of measured and predicted phases of these elements, in the same method. Most of those were relaxed by a learned potential and then loosely by DFT, which in a few left the potential's cell as it was.", "The states at the Fermi level are averaged over about 0.1 eV.", "The formation energy is relative to fcc Ca, hcp Mg and α-Ga.", "Our list of phases has no other structure of this formula, so none was compared."], "structure": {"cell": {"a": 4.463, "b": 10.953, "c": 7.904}, "sites": [["Ca", "4c", 0, 0.0653, 0.25], ["Mg", "8f", 0, 0.3536, 0.0569], ["Ga", "4c", 0, 0.7779, 0.25]], "relaxed_in": "r²SCAN", "before_relaxation": {"source": "a calculated one from the Alexandria database", "space_group": "Cmcm", "cell": {"a": 4.495, "b": 10.966, "c": 7.93}, "sites": [["Ca", "4c", 0, 0.0664, 0.25], ["Mg", "8f", 0, 0.3563, 0.0562], ["Ga", "4c", 0, 0.7789, 0.25]]}}, "values": {"formation_energy_eV_per_atom": -0.301, "energy_above_hull_meV_per_atom": 0, "cohesive_energy_eV_per_atom": 2.39, "band_gap_eV": 0.0, "states_at_fermi_level_per_eV_per_atom": 0.48, "unenhanced_sommerfeld_coefficient_mJ_per_K2_per_mol_of_atoms": 1.13, "density_g_per_cm3": 2.72, "volume_Å3_per_atom": 24.15, "magnetic_order": "none", "dimensions_of_bonding": 3, "is_polar": false, "nearest_neighbours_Å": {"Mg–Ga": 2.82, "Ca–Ga": 3.15}, "neighbours": {"Ca": "3 Ga (1 at 3.15 and 2 at 3.23 Å) and 10 Mg (4 at 3.41, 2 at 3.51 and 4 at 3.56 Å)", "Mg": "3 Ga (1 at 2.82 and 2 at 2.83 Å), 4 Mg (1 at 3.05, 2 at 3.31 and 1 at 3.33 Å) and 5 Ca (2 at 3.41, 1 at 3.51 and 2 at 3.56 Å)", "Ga": "6 Mg (2 at 2.82 and 4 at 2.83 Å) and 3 Ca (1 at 3.15 and 2 at 3.23 Å)"}, "lowest_mixture_of_other_formulas": [{"formula": "CaMgGa", "space_group": "P-62m", "share_of_atoms": 0.75, "formation_energy_eV_per_atom": -0.395, "structure_is_from": "Alexandria"}, {"formula": "Mg", "share_of_atoms": 0.25}], "energy_above_that_mixture_meV_per_atom": -5}, "notes_on_the_results": {"notes": ["The relaxed crystal is itself among the listed phases, one from Alexandria.", "No lower state came from starting with parallel or opposed spins."]}, "run_times": {"relaxation_and_ground_state": ["The learned potential PET-MAD, first guess at the structure, which DFT may not use (8 atoms): 13 s on 4 vCPUs (AMD EPYC).", "r²SCAN single point, 6 runs (8 atoms): from 7 s (192 k-points, light settings) to 30 s (192 k-points, spin-polarised, light settings) on 4 vCPUs (AMD EPYC), summing to 98 s.", "r²SCAN single point, 4 runs (16 atoms, 96 k-points, spin-polarised, light settings): 11 to 14 s each on 16 vCPUs (AMD EPYC), summing to 50 s.", "r²SCAN relaxation, 2 runs (8 atoms): 8 s (240 k-points, 4 steps) and 14 s (540 k-points, 5 steps) on 16 vCPUs (AMD EPYC).", "r²SCAN single point with band energies (8 atoms, 240 k-points, bands at 217 k-points): 8 s on 16 vCPUs (AMD EPYC).", "Together these used 29 vCPU-minutes."]}}